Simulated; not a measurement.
{"material": "amorphous SiO₂/largely crystalline HfO₂ with an oxide layer of 75% Dy and 25% Ta", "family": "dipole layers between amorphous silica and largely crystalline hafnia", "design": {"dopant": "Dy", "codopant": "Ta", "share": 25}, "added_cations_1e14_per_cm2": {"Dy": 5.44, "Ta": 1.81}, "method": "Learned potentials made this structure. NEP89 quenched the two films, and PET-MAD relaxed them, and then, with every mass set to 25 u, melted the middle of the stack at 5000 K, held it at 3200 K for 4.5 ps, cooled it to 1400 K in 9 ps and then to 100 K, and relaxed it. r²SCAN in our DFT code at 500 eV (PAW, Γ point, dipole correction) then relaxed it for up to 12 steps, towards 0.12 eV/Å. Atoms tagged 0 stayed where the potentials put them, and those tagged 2 moved as one body. The undoped stacks' and crystalline oxides' values were calculated beforehand in our DFT code, with the same PAW files. A threshold shift is the vacuum step of a blank, which is the same stack with a layer of HfO₂, less this stack's. The learned potential is poor for open 4f shells, so it melted Y in place of Dy, and only the DFT relaxation tells the two apart. There Dy is trivalent, with its 4f electrons held in the core, so their levels are left out of the gap.", "check_against_measurements": "This method missed its check: for six elements, differences between mean shifts were 0.32 V off, where 0.25 was allowed and predicting no change gives 0.44. That supports a large change's direction, and not its size. The other quantities are unchecked. Measured with Dy alone, in other stacks: about −0.25 V from a 1 nm cap, of which an unknown share reached the interface (Van Elshocht et al., Journal of Vacuum Science and Technology B 27, 209, 2009).", "limits": "There is no silicon channel, gate metal or fixed charge, and the layer was put at the interface by hand. The potentials have no explicit long-range electrostatics. PET-MAD's energies favour large dipoles more than r²SCAN's do, so it probably exaggerates differences between layers. The slab's free faces can set its gap. The melt's height is fixed by an assumed volume for each oxide, which the added thickness mostly repeats.", "note": "This is one small glass. Its step scatters from glass to glass by 0.6 to 1.2 V, depending on the layer, so only the mean of many is a prediction. A state's shares are as our DFT code divides it among the atoms, and another division would give other shares.", "caution": "Some of these results are doubtful; see the notes after them.", "zero_of_the_shifts": "The blank only adds HfO₂ to HfO₂, which should shift nothing, yet its vacuum step lies 0.26 ± 0.05 V from that of the stack with no layer, for an unknown cause. So the zero of these shifts is unsure by about that much, and those from the blank were mostly more negative than the measured ones.", "threshold_shift_of_all_cells_V": {"mean": -0.302, "standard_error": 0.072, "cells": 127, "mean_from_the_stack_with_no_layer": -0.039}, "r2SCAN": {"vacuum_step_hafnia_less_silica_eV": -0.783, "slab_gap_eV": 3.913, "highest_filled_state_shares": {"O": 0.95, "Si": 0.02, "Hf": 0.01, "Dy": 0.01, "Ta": 0.0}, "lowest_empty_state_shares": {"O": 0.39, "Si": 0.0, "Hf": 0.12, "Dy": 0.04, "Ta": 0.45}, "threshold_shift_V": -0.839, "largest_force_left_eV_per_angstrom": 0.118, "dopants": {"Dy": {"effective_coordination_number": 5.52, "oxygen_bond_angstrom": 2.3, "share_of_its_oxygens_on_Si": 0.48, "share_of_its_oxygens_on_Hf": 0.45}, "Ta": {"effective_coordination_number": 4.96, "oxygen_bond_angstrom": 1.94, "share_of_its_oxygens_on_Si": 0.0, "share_of_its_oxygens_on_Hf": 0.67}}, "Si_O_Si_bridges": 43, "oxygens_on_one_Si": 10, "O_O_bonds": 0}, "structure_from_the_learned_potentials": {"cell_angstrom": [10.5, 10.5, 29.0], "elements": "O Si O Si O O O Si Si Si Si O O O O O O O Si O O O O O O O O Si Si O O O Si Si Si Si O O O O O Si O Si Si O O Si O O O Si Si Si O O Si O O O O O O O O O O Si Si O O Si O O O O Hf O Hf O Hf O O O O O O O Hf O O O O Hf O Hf Hf Hf Hf Hf O O O O O O O O Hf Hf O O O O O O O O Hf Hf O O Hf O Hf O O Hf O Hf O Hf O O Hf O Hf O Hf Hf O Hf O O Dy Dy O O O Dy Dy O O Ta O O O O Dy O O Dy Ta O O O", "tags": "1110001101110111100011001101110100101100111100011110000000010000010000011221121111111212211212212211222212111121112221121222222221121121221211221111111111111111111111", "positions_angstrom": [[9.143, 3.898, 12.028], [1.821, 4.452, 11.426], [6.05, 2.466, 9.662], [8.991, 2.382, 6.346], [5.299, 9.043, 7.245], [9.316, 6.219, 5.26], [2.087, 8.361, 14.356], [8.416, 0.494, 11.685], [4.609, 7.704, 7.828], [4.647, 4.944, 12.441], [5.017, 2.188, 10.88], [1.801, 10.465, 10.262], [9.418, 9.768, 7.607], [5.374, 0.991, 11.939], [5.461, 3.154, 15.911], [3.138, 5.202, 12.037], [4.347, 5.118, 9.549], [3.86, 3.095, 8.133], [1.38, 1.75, 6.705], [6.755, 5.609, 5.252], [1.566, 3.081, 12.173], [4.915, 7.592, 9.436], [10.026, 8.776, 5.259], [5.055, 3.831, 5.993], [5.526, 6.154, 11.691], [8.201, 1.253, 10.248], [8.08, 2.36, 7.7], [5.465, 6.162, 10.014], [9.566, 5.374, 11.605], [8.965, 6.568, 12.51], [10.437, 7.407, 7.457], [7.913, 9.511, 11.863], [5.292, 5.45, 5.926], [2.692, 6.386, 6.277], [2.704, 0.966, 9.41], [8.342, 5.941, 8.886], [6.908, 5.621, 9.606], [9.461, 5.536, 9.945], [0.071, 2.704, 6.618], [8.96, 0.892, 5.641], [1.976, 4.301, 9.793], [1.756, 9.65, 13.489], [0.708, 5.59, 11.836], [0.501, 9.796, 10.919], [9.948, 10.167, 6.109], [8.339, 5.241, 7.445], [8.464, 3.611, 5.427], [7.317, 1.654, 8.986], [10.092, 0.503, 11.557], [0.98, 8.946, 12.202], [3.487, 1.99, 10.418], [4.161, 2.634, 6.611], [5.199, 0.071, 7.76], [8.218, 5.172, 5.826], [0.951, 0.298, 6.106], [2.693, 2.35, 5.939], [10.4, 7.28, 5.827], [2.547, 5.174, 7.37], [3.906, 0.121, 8.738], [10.302, 8.807, 9.847], [8.208, 7.57, 8.726], [5.4, 6.366, 7.293], [3.919, 6.022, 5.242], [6.625, 0.3, 8.467], [1.715, 1.569, 8.268], [5.332, 9.025, 13.08], [4.995, 1.237, 6.634], [9.597, 8.398, 8.457], [3.162, 4.442, 8.698], [3.12, 7.67, 7.171], [1.366, 6.71, 5.425], [4.706, 10.46, 13.113], [9.935, 8.704, 15.085], [1.932, 9.675, 23.753], [1.933, 6.177, 23.758], [10.331, 8.012, 18.005], [4.332, 4.28, 19.654], [1.93, 2.675, 23.754], [10.253, 0.072, 15.894], [1.944, 5.995, 15.887], [4.515, 1.015, 19.648], [5.629, 9.867, 20.026], [8.285, 2.54, 19.488], [2.434, 7.681, 18.328], [5.775, 4.071, 18.312], [4.337, 4.428, 21.744], [0.76, 0.353, 14.102], [9.586, 4.433, 21.743], [3.083, 7.926, 23.329], [7.551, 7.764, 18.132], [0.38, 9.742, 20.129], [9.59, 7.925, 21.744], [3.08, 10.48, 13.005], [3.079, 0.926, 23.326], [6.858, 0.928, 21.94], [1.408, 9.432, 18.448], [0.497, 9.675, 22.224], [5.748, 6.177, 22.228], [6.7, 9.694, 18.224], [9.03, 7.677, 19.651], [9.583, 0.932, 21.741], [1.612, 4.428, 21.939], [9.623, 9.679, 23.692], [9.621, 2.68, 23.694], [8.126, 5.961, 19.986], [9.625, 6.177, 23.7], [5.498, 2.657, 20.222], [9.872, 6.146, 16.259], [1.532, 2.448, 18.315], [4.349, 7.03, 18.086], [6.862, 4.428, 21.938], [0.163, 6.039, 19.699], [4.97, 6.249, 19.777], [8.328, 9.964, 16.765], [4.333, 0.927, 21.744], [7.184, 6.177, 23.757], [4.374, 9.678, 23.701], [5.022, 8.771, 17.433], [8.592, 7.862, 16.329], [8.328, 0.928, 23.325], [7.779, 3.99, 15.132], [4.374, 6.175, 23.697], [8.333, 7.926, 23.328], [1.617, 7.926, 21.938], [3.079, 4.425, 23.328], [7.181, 2.679, 23.755], [6.864, 7.926, 21.94], [5.744, 2.678, 22.227], [7.183, 9.676, 23.754], [9.39, 0.955, 19.706], [5.483, 0.854, 17.839], [5.745, 9.676, 22.229], [8.264, 4.53, 17.546], [2.65, 2.425, 16.607], [0.494, 2.678, 22.225], [7.338, 7.345, 15.002], [8.331, 4.428, 23.327], [1.608, 0.926, 21.937], [9.189, 4.347, 19.55], [0.496, 6.178, 22.228], [3.043, 2.694, 19.563], [1.046, 6.171, 17.706], [4.339, 7.933, 21.747], [4.371, 2.677, 23.696], [7.106, 7.813, 12.909], [0.553, 6.838, 14.201], [9.799, 2.146, 15.635], [1.58, 10.0, 16.523], [0.133, 0.891, 18.032], [10.304, 2.435, 13.152], [3.416, 4.428, 15.834], [2.863, 0.33, 18.633], [5.138, 5.895, 16.554], [9.544, 4.033, 15.953], [5.036, 0.843, 14.482], [0.3, 4.062, 17.683], [5.231, 3.482, 11.887], [0.303, 2.684, 20.051], [6.357, 2.603, 13.885], [8.113, 1.48, 12.966], [8.284, 9.755, 19.603], [3.822, 0.468, 16.415], [6.466, 4.512, 16.703], [4.866, 4.738, 13.998], [2.996, 5.088, 18.164], [0.083, 4.416, 14.473]]}, "structure_after_r2SCAN": {"cell_angstrom": [10.5, 10.5, 29.0], "elements": "O Si O Si O O O Si Si Si Si O O O O O O O Si O O O O O O O O Si Si O O O Si Si Si Si O O O O O Si O Si Si O O Si O O O Si Si Si O O Si O O O O O O O O O O Si Si O O Si O O O O Hf O Hf O Hf O O O O O O O Hf O O O O Hf O Hf Hf Hf Hf Hf O O O O O O O O Hf Hf O O O O O O O O Hf Hf O O Hf O Hf O O Hf O Hf O Hf O O Hf O Hf O Hf Hf O Hf O O Dy Dy O O O Dy Dy O O Ta O O O O Dy O O Dy Ta O O O", "tags": "1110001101110111100011001101110100101100111100011110000000010000010000011221121111111212211212212211222212111121112221121222222221121121221211221111111111111111111111", "positions_angstrom": [[9.181, 3.813, 11.982], [1.849, 4.373, 11.404], [6.097, 2.493, 9.609], [8.991, 2.382, 6.346], [5.299, 9.043, 7.245], [9.316, 6.219, 5.26], [2.357, 8.282, 14.192], [8.464, 0.41, 11.627], [4.609, 7.704, 7.828], [4.707, 4.887, 12.411], [5.072, 2.167, 10.818], [1.83, 10.451, 10.231], [9.418, 9.768, 7.607], [5.502, 0.924, 11.777], [5.781, 3.13, 15.833], [3.157, 5.073, 12.104], [4.35, 5.113, 9.545], [3.86, 3.095, 8.133], [1.38, 1.75, 6.705], [6.755, 5.609, 5.252], [1.58, 2.947, 12.012], [4.906, 7.594, 9.433], [10.026, 8.776, 5.259], [5.055, 3.831, 5.993], [5.508, 6.141, 11.668], [8.246, 1.215, 10.213], [8.08, 2.36, 7.7], [5.463, 6.164, 10.0], [9.598, 5.289, 11.549], [8.974, 6.49, 12.397], [10.437, 7.407, 7.457], [7.969, 9.425, 11.77], [5.292, 5.45, 5.926], [2.692, 6.386, 6.277], [2.716, 0.977, 9.406], [8.342, 5.941, 8.886], [6.91, 5.632, 9.607], [9.483, 5.472, 9.893], [0.071, 2.704, 6.618], [8.96, 0.892, 5.641], [1.979, 4.305, 9.772], [1.95, 9.569, 13.356], [0.742, 5.516, 11.806], [0.562, 9.735, 10.887], [9.948, 10.167, 6.109], [8.339, 5.241, 7.445], [8.464, 3.611, 5.427], [7.343, 1.64, 8.975], [10.136, 0.417, 11.522], [1.109, 8.855, 12.116], [3.528, 1.998, 10.396], [4.161, 2.634, 6.611], [5.199, 0.071, 7.76], [8.218, 5.172, 5.826], [0.951, 0.298, 6.106], [2.693, 2.35, 5.939], [10.4, 7.28, 5.827], [2.547, 5.174, 7.37], [3.906, 0.121, 8.738], [10.343, 8.758, 9.826], [8.208, 7.57, 8.726], [5.4, 6.366, 7.293], [3.919, 6.022, 5.242], [6.625, 0.3, 8.467], [1.715, 1.569, 8.268], [5.477, 9.02, 13.107], [4.995, 1.237, 6.634], [9.597, 8.398, 8.457], [3.162, 4.442, 8.698], [3.12, 7.67, 7.171], [1.366, 6.71, 5.425], [4.855, 10.456, 12.996], [10.196, 8.579, 14.924], [2.215, 9.551, 23.564], [2.216, 6.053, 23.569], [10.592, 7.92, 17.829], [4.675, 4.184, 19.481], [2.214, 2.55, 23.565], [10.491, -0.043, 15.753], [2.228, 5.91, 15.727], [4.767, 0.918, 19.461], [5.875, 9.753, 19.83], [8.578, 2.441, 19.326], [2.705, 7.593, 18.196], [6.203, 4.078, 18.224], [4.62, 4.303, 21.555], [0.961, 0.267, 13.966], [9.87, 4.308, 21.554], [3.366, 7.801, 23.14], [7.792, 7.649, 17.963], [0.629, 9.612, 19.952], [9.874, 7.8, 21.556], [3.237, 10.426, 12.828], [3.363, 0.801, 23.137], [7.141, 0.803, 21.752], [1.657, 9.315, 18.275], [0.78, 9.551, 22.035], [6.031, 6.052, 22.039], [6.932, 9.585, 18.032], [9.295, 7.59, 19.484], [9.867, 0.807, 21.552], [1.895, 4.303, 21.75], [9.906, 9.555, 23.503], [9.904, 2.555, 23.505], [8.427, 5.869, 19.835], [9.908, 6.052, 23.511], [5.787, 2.524, 20.023], [10.172, 6.049, 16.103], [1.823, 2.251, 18.154], [4.635, 6.943, 17.978], [7.145, 4.304, 21.749], [0.453, 5.915, 19.502], [5.282, 6.155, 19.658], [8.557, 9.844, 16.572], [4.616, 0.802, 21.555], [7.467, 6.052, 23.568], [4.657, 9.554, 23.513], [5.232, 8.696, 17.248], [8.866, 7.744, 16.178], [8.612, 0.803, 23.137], [8.081, 3.925, 15.01], [4.657, 6.05, 23.508], [8.616, 7.802, 23.139], [1.9, 7.802, 21.749], [3.363, 4.3, 23.139], [7.464, 2.554, 23.566], [7.147, 7.801, 21.751], [6.027, 2.554, 22.039], [7.466, 9.551, 23.566], [9.641, 0.835, 19.53], [5.712, 0.748, 17.652], [6.028, 9.551, 22.04], [8.623, 4.462, 17.408], [2.953, 2.305, 16.458], [0.778, 2.553, 22.036], [7.569, 7.158, 14.925], [8.614, 4.303, 23.138], [1.892, 0.802, 21.748], [9.479, 4.248, 19.395], [0.78, 6.054, 22.039], [3.352, 2.648, 19.338], [1.346, 6.083, 17.543], [4.622, 7.808, 21.558], [4.654, 2.552, 23.507], [7.194, 7.733, 12.878], [0.843, 6.728, 14.084], [10.048, 2.029, 15.504], [1.854, 9.891, 16.355], [0.362, 0.72, 17.847], [10.38, 2.327, 13.079], [3.715, 4.337, 15.788], [3.055, 0.286, 18.491], [5.439, 5.844, 16.441], [9.862, 3.929, 15.836], [5.159, 0.899, 14.327], [0.671, 3.937, 17.491], [5.292, 3.443, 11.838], [0.602, 2.533, 19.861], [6.545, 2.628, 13.794], [8.198, 1.376, 12.922], [8.524, 9.652, 19.411], [4.048, 0.319, 16.246], [6.802, 4.504, 16.572], [5.053, 4.689, 13.938], [3.368, 5.071, 17.99], [0.354, 4.295, 14.327]]}, "notes_on_the_results": {"known_limit": "Where our DFT code holds a lanthanide's 4f shell in the core, it uses pslibrary's PAW files with an added f projector. That projector was set by agreement with VASP, so a repeat in VASP isn't wholly independent. "}, "run_times": ["melt and quench of 2 cells with the learned potential PET-MAD, 64 runs (166 atoms): 2,088 to 6,981 s each on 4 vCPUs (AMD EPYC, Intel Xeon).", "r²SCAN relaxation in our DFT code, 127 runs (166 atoms): 126 to 1,321 s each on 16 vCPUs (AMD EPYC, Intel Xeon).", "HSE06 single point in our DFT code, 4 runs (166 atoms): 553 to 970 s each on 16 vCPUs (AMD EPYC, Intel Xeon)."]}